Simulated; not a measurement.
{"formula": "Y3Pt4In2", "space_group": "C2/m", "property": "optical response and colour of a metal", "method": {"name": "r²SCAN", "program": "dft", "known_error": "In our tests on 21 metals, its reflectance near 633 nm missed the measured one by 4 percentage points in the median, but by 19 to 28 in copper, TiN and AuAl₂, and in an earlier test by 38 in VN."}, "notes": ["The spectrum is that of independent particles, without local fields or spin–orbit coupling. The free electrons' damping isn't calculated, but taken as 0.1 eV. The transitions between bands are smeared by 0.1 eV, and their lifetimes, which would smooth peaks and dips, are left out.", "A reflectance is a flat surface's at normal incidence, and the colour is that of its mirror reflection in daylight. They and ε are means over polarisations. The film is free-standing and has that mean ε, and the sunlight is AM1.5G. The sphere is far smaller than the wavelength, and a value for a range is a mean over photon energy.", "The lowest plasmon is taken as the first energy at which ε₁ rises through zero with an ε₂ under 2, or under 5 if that zero is sharp. The strongest peak of energy loss can lie far higher. Over 8 eV ε₁ often grazes zero, so the plasmon can be many eV wide, and another zero could have counted. Its energy hasn't been tested against measurement."], "caution": "The crystal's structure or ground state is in some doubt; see the notes after the results.", "values": {"unscreened_plasma_energy_of_free_electrons_eV": 3.92, "least_unscreened_plasma_energy_over_polarisations_eV": 2.83, "polarisation_of_plasmon_and_onset": "in the direction in which the crystal conducts best", "lowest_plasmon_eV": 12.29, "interband_onset_eV": null, "reflectance_percent": {"450 nm": 43, "550 nm": 46, "633 nm": 56, "650 nm": 58}, "permittivity_at_633_nm": {"ε1": -4.4, "ε2": 12}, "interband_ε2": {"0.5 eV": 65, "0.75 eV": 55, "1 eV": 44, "1.25 eV": 24, "1.5 eV": 17, "2 eV": 11, "3 eV": 8.8, "5 eV": 8.6}, "plasmonic_quality_−ε1/ε2_at_633_nm": 0.38, "colour_CIELAB": {"L*": 75, "a*": 5, "b*": 5, "C*": 7}, "sunlight_absorbed_by_an_opaque_piece_percent": 40, "daylight_through_a_10_nm_film_percent": 36, "width_of_hyperbolic_range_eV": 0.0, "absorption_of_a_small_sphere_in_water_um2_per_um3": {"400 to 700 nm": 23, "700 to 1350 nm": 5.5}, "mean_interband_ε2_from_800_to_2500_nm": 39}, "structure": {"cell": {"a": 9.839, "b": 4.404, "c": 9.02, "beta": 93.24}, "sites": [["Y", "2a", 0, 0, 0], ["Y", "4i", 0.3734, 0, 0.6115], ["Pt", "4i", 0.0836, 0, 0.6233], ["Pt", "4i", 0.2977, 0, 0.9102], ["In", "4i", 0.3271, 0, 0.2146]], "relaxed_in": "r²SCAN", "starting_structure": "a guess, made by putting other elements into a known structure and scaling its cell"}, "ground_state": {"method": "r²SCAN", "program": "dft", "energy_above_hull_meV_per_atom": 90, "magnetic_order": "none"}, "notes_on_the_results": {"notes": ["The free electrons' plasma energy is 3.92 eV (4.9 along b, 3.8 at 21° from c and 2.8 at 18° from a). The plasmon is given for light polarised in the direction in which the crystal conducts best. That polarisation's ε₁ first rises through zero at 2.87 eV, but with an ε₂ of 8.1 that is too damped to count as a plasmon. The lowest zero that is sharp, or has little loss, is the plasmon at 12.29 eV.", "For light polarised in the direction in which the crystal conducts best, the ε₂ of the transitions between bands is already over 1 at 0.3 eV, the lowest energy that is looked at, so no onset is given. A clear window, in which it stays under 1 just above the plasmon, is looked for only where the plasmon lies under 5 eV.", "At 633 nm, by axis, ε is −8.1 + 8.8i along b, −4.2 + 11i at 14° from c and −0.96 + 15i at 17° from a. Depending on the polarisation, the reflectance runs from 51 to 65%, a contrast of 14 points.", "The absorption of a small sphere of it in water has no strong, clear peak between 0.5 and 5 eV, but rises to 58 μm² per μm³ by 5 eV. The sphere's plasmon needs ε₁ near −3.5 and a small ε₂.", "From 2.04 eV to 3.92 eV, ε₁ is negative for one polarisation and positive for another, and that is the widest of several such stretches. But to count as hyperbolic it has to be larger in size than ε₂ in both, and no such range is 0.05 eV wide. Within that stretch it comes nearest at 3.04 eV, where ε is −3.5 + 9.9i at 32° from c and 3.0 + 8.3i at 29° from a.", "The remaining notes are on the crystal's structure and ground state.", "The crystal's relaxation moved far from the starting structure."]}, "run_times": {"this_property": ["r²SCAN single point with independent-particle optics (9 atoms, 320 k-points, 160-point k-mesh for the optics, 158 bands, k·p interpolation between the k-points): 2.3 min on 4 vCPUs (AMD EPYC)."]}}